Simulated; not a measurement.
{"formula": "Sc6GaSi2", "space_group": "Immm", "property": "orbital make-up of the electronic states", "method": {"name": "r²SCAN, with Löwdin's projections of the states", "program": "our DFT code", "known_error": "In our tests on 61 crystals, our DFT code and VASP agreed within 0.05 eV on a centre and 1 point on a share nine times in ten, but another choice of orbitals often changes a share by 10 to 60% of itself, and typically moves a centre by 0.1 eV, or by 0.3 for an early metal's d and 0.7 for a metal's p."}, "notes": ["Our DFT code projects the states on free atoms' orbitals, made orthogonal by Löwdin's method, and our own script averages over energy, so counts and shares are approximate.", "A shell's centre is the mean energy of the middle 80% of its filled states, over all its element's atoms, and its marks are the means around their 10% and 90% points. Its count includes its share of the bonds, so a formally empty shell has one too.", "Energies are from the Fermi level, and states are counted down to −17 eV. A shell may have gaps between its marks, so its centre is a mean and needn't be a level. Weight in a distant band can pull a mark far out, and the centre too.", "Densities of states are of both spins, and are converged to about 5%, except beside narrow peaks and in dips. Those at the Fermi level are averaged over about 0.1 eV, so beside a steep edge they take in its tail.", "The rest of the states lies in shells that aren't named, such as most elements' outer s, or in no orbital, as between the atoms. Most metals' empty p shells aren't projected on, so their neighbours' counts and shares take in part of that weight.", "The d shell of Sc is wide enough to take in part of the neighbours' states, so its weight in the filled states and at the Fermi level can be too high."], "caution": "The crystal's structure or ground state is in some doubt; see the notes after the results.", "structure": {"cell": {"a": 8.711, "b": 8.849, "c": 9.576}, "sites": [["Sc", "8l", 0, 0.2944, 0.3244], ["Sc", "8m", 0.1959, 0, 0.2478], ["Sc", "8n", 0.1809, 0.2736, 0], ["Ga", "2a", 0, 0, 0], ["Ga", "2c", 0.5, 0.5, 0], ["Si", "4e", 0.3522, 0, 0], ["Si", "4j", 0.5, 0, 0.3773]], "relaxed_in": "r²SCAN", "starting_structure": "a calculated one from the Alexandria database"}, "values": {"filled_shells": {"Sc 3d": {"electrons_per_atom": 1.9, "centre_eV": -1.44, "lower_mark_eV": -4.5, "upper_mark_eV": -0.2}, "Ga 4s": {"electrons_per_atom": 1.3, "centre_eV": -6.41, "lower_mark_eV": -7.7, "upper_mark_eV": -3.9}, "Ga 4p": {"electrons_per_atom": 2.8, "centre_eV": -2.05, "lower_mark_eV": -4.2, "upper_mark_eV": -1.1}, "Si 3p": {"electrons_per_atom": 3.3, "centre_eV": -2.91, "lower_mark_eV": -5.5, "upper_mark_eV": -1.3}}, "states_at_the_fermi_level_per_eV_per_atom": 0.59, "mean_states_per_eV_per_atom_in_ranges_from_the_fermi_level": {"−1.5 to 0 eV": 0.7, "−0.3 to 0 eV": 0.65, "0 to 0.3 eV": 0.91, "0 to 1.5 eV": 1.05}, "shares_at_the_fermi_level_percent": {"Sc 3d": 83, "Si 3p": 4, "Ga 4p": 3, "the rest": 10}, "states_at_the_fermi_level_per_eV_per_atom_of_its_element": {"Sc 3d": 0.73, "Ga 4s": 0.016, "Ga 4p": 0.14, "Si 3p": 0.11}}, "ground_state": {"method": "r²SCAN", "program": "our DFT code", "energy_above_hull_meV_per_atom": 36, "magnetic_order": "antiferromagnetic", "kind_of_order_is_decided_in_this_method": false}, "notes_on_the_results": {"notes": ["Within 1.5 eV of the Fermi level the density of states, per eV and atom and averaged over about 0.1 eV, is highest (1.33) at +1.30 eV. Within 1.5 eV of the Fermi level it is lowest (0.48) at −0.65 eV.", "The remaining notes are on the crystal's structure and ground state.", "The magnetic order is undecided, since the lowest states are too close to rank with confidence. Only some starts reach its moments, and DFT often gives such a metal moments that the real one lacks, so this one's may not be real."]}, "run_times": {"this_property": ["Our DFT code, r²SCAN single point with density of states (36 atoms, 75 k-points, 405-point k-mesh for the density of states, spin-polarised): 5.5 min on 16 vCPUs (AMD EPYC)."]}}